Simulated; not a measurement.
{"formula": "TaFe2Rh", "space_group": "P4/mmm", "property": "relaxed structure and formation energy", "method": {"name": "r²SCAN", "program": "dft", "known_error": "On magnetic metals in our tests, it missed measured formation enthalpies by 0.08 eV per atom and volumes by 2% on average. Its competing phases and elements may have used any of our builds. Put on one zero, their energies agreed within 0.13 meV per atom in nine of ten, but about one magnetic run in fifty ended in another state."}, "notes": ["A learned potential took the relaxation's first steps, and DFT finished it. No distortion of lower symmetry was looked for, except any that an order of spins or orbitals brings, so the crystal may be unstable against one.", "The values with spin–orbit coupling rest on a further run, with no atom moved and the spins started along c. All the others leave it out.", "The hull is built from a list of measured and predicted phases of these elements, in the same method. Most of those were relaxed by a learned potential and then loosely by DFT, which in a few left the potential's cell as it was.", "In our tests the cohesive energies of 22 transition metals missed by 0.4 eV per atom on average, and a compound carries its elements' errors in proportion.", "The states at the Fermi level are averaged over about 0.1 eV.", "The formation energy is relative to bcc Ta, ferromagnetic bcc Fe and fcc Rh.", "Our list of phases has no other structure of this formula, so none was compared.", "r²SCAN puts the magnetic metals Cr, Fe and Co too low in energy beside many of their compounds, so one that has been made can seem unstable, most of all where that element is among its competing phases. In our tests, the formation energies of CoSb, Co₂P, Zr₂Co, HfCo₂, FeGe, FeSi and Cr₃Si lay about 0.1 to 0.2 eV per atom above measured ones, but those of Pt's alloys with Cr or Fe (CrPt₃, FePt, FePt₃ and Fe₃Pt) lay about as far below.", "r²SCAN can give a metal moments that are too large, or that the real one lacks, and can choose the wrong order."], "structure": {"cell": {"a": 3.746, "c": 3.873}, "sites": [["Ta", "1a", 0, 0, 0], ["Fe", "2e", 0, 0.5, 0.5], ["Rh", "1c", 0.5, 0.5, 0]], "relaxed_in": "r²SCAN", "before_relaxation": {"source": "a calculated one from the Alexandria database", "space_group": "P4/mmm", "cell": {"a": 3.777, "c": 3.83}, "sites": [["Ta", "1a", 0, 0, 0], ["Fe", "2e", 0, 0.5, 0.5], ["Rh", "1c", 0.5, 0.5, 0]]}}, "values": {"formation_energy_eV_per_atom": -0.162, "energy_above_hull_meV_per_atom": 107, "cohesive_energy_eV_per_atom": 5.84, "band_gap_eV": 0.0, "states_at_fermi_level_per_eV_per_atom": 0.58, "unenhanced_sommerfeld_coefficient_mJ_per_K2_per_mol_of_atoms": 1.36, "density_g_per_cm3": 12.09, "volume_Å3_per_atom": 13.59, "magnetic_order": "ferrimagnetic", "kind_of_order_is_decided_in_this_method": true, "net_moment_μB_per_formula_unit": 3.85, "formation_energy_with_spin_orbit_eV_per_atom": -0.166, "band_gap_with_spin_orbit_eV": 0.0, "states_at_fermi_level_with_spin_orbit_per_eV_per_atom": 0.58, "dimensions_of_bonding": 3, "is_polar": false, "nearest_neighbours_Å": {"Fe–Fe": 2.65, "Ta–Rh": 2.65}, "neighbours": {"Ta": "4 Rh at 2.65 Å and 8 Fe at 2.69 Å [cuboctahedron]", "Fe": "4 Fe at 2.65 Å, 4 Ta at 2.69 Å and 4 Rh at 2.69 Å [cuboctahedron]", "Rh": "4 Ta at 2.65 Å and 8 Fe at 2.69 Å [cuboctahedron]"}, "shortest_distances_of_other_pairs_Å": {"Ta–Ta": 3.75, "Rh–Rh": 3.75}, "lowest_mixture_of_other_formulas": [{"formula": "TaFe5", "space_group": "F-43m", "share_of_atoms": 0.5, "formation_energy_eV_per_atom": -0.043, "structure_is_from": "Alexandria"}, {"formula": "TaRh2", "space_group": "I4_1/amd", "share_of_atoms": 0.375, "formation_energy_eV_per_atom": -0.633, "structure_is_from": "our own calculations"}, {"formula": "TaFe2", "space_group": "P6_3/mmc", "share_of_atoms": 0.125, "formation_energy_eV_per_atom": -0.083, "structure_is_from": "the Materials Project"}], "energy_above_that_mixture_meV_per_atom": 107}, "run_times": {"relaxation_and_ground_state": ["The learned potential PET-OMat, first guess at the structure, which DFT may not use (4 atoms): 7 s on 4 vCPUs (Intel Xeon).", "r²SCAN single point, 5 runs (4 atoms, spin-polarised): from 9 s (144 k-points) to 25 s (700 k-points, light settings) on 4 vCPUs (Intel Xeon), summing to 98 s.", "r²SCAN relaxation, 2 runs (4 atoms, 686 k-points, spin-polarised): 14 s (5 steps) and 22 s (7 steps) on 4 vCPUs (Intel Xeon).", "r²SCAN relaxation, 5 runs (spin-polarised): from 10 s (8 atoms, 384 k-points, 7 steps) to 30 s (4 atoms, 3,744 k-points, 7 steps) on 16 vCPUs, summing to 97 s.", "r²SCAN single point, 18 runs: from 5 s (4 atoms, 810 k-points, light settings) to 35 s (16 atoms, 216 k-points, spin-polarised, light settings) on 4 vCPUs (Intel Xeon), summing to 5.8 min.", "r²SCAN single point, 2 runs (16 atoms, spin-polarised): 8 s (256 k-points, light settings) and 15 s (392 k-points) on 16 vCPUs (AMD EPYC).", "r²SCAN single point with band energies (4 atoms, 3,920 k-points, bands at 354 k-points, spin-polarised): 18 s on 16 vCPUs (Intel Xeon).", "r²SCAN single point with density of states (4 atoms, 2,662 k-points, spin-polarised): 36 s on 4 vCPUs (Intel Xeon).", "r²SCAN+SOC single point with density of states (4 atoms, 2,662 k-points): 22 s on 16 vCPUs (Intel Xeon).", "Together these used 78 vCPU-minutes."]}}